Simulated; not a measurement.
{"formula": "Ba6CuAg3", "space_group": "P2_1/m", "property": "Bader charges", "method": {"name": "r²SCAN, with Bader's analysis of the density", "program": "our DFT code", "known_error": "In our tests on over 100 crystals, our DFT code's and VASP's mean charges of an element differed by 0.01 e in the median, and by about 0.3 e at most, in perchlorates, where our DFT code's match a calculation with all the electrons."}, "notes": ["Sites are numbered by element in the order of the structure's list, and are given only where an element's atoms differ by 0.05 e or more.", "A Bader charge is not an oxidation state: in a salt it's usually smaller, and in an alloy it also counts how the atoms share the space.", "Our own script averages the atoms' charges, and gives any maximum of the density on a bond between two like atoms of a non-metal or metalloid to those atoms.", "Electrons between the atoms, as in an electride, count as an atom's unless the density has a maximum there.", "The remaining notes are on the crystal's structure and ground state.", "r²SCAN can give a metal moments that are too large, or that the real one lacks, and can choose the wrong order."], "caution": "The crystal's structure or ground state is in some doubt; see the notes after the results.", "values": {"mean_charges_e": {"Ba": 0.87, "Cu": -1.27, "Ag": -1.32}, "charges_of_unlike_sites_e": {"Ba1": 0.83, "Ba2": 0.74, "Ba3": 0.89, "Ba4": 1.04, "Ba5": 0.9, "Ba6": 0.82, "Ag1": -1.36, "Ag2": -1.04, "Ag3": -1.55}, "mean_basin_volumes_Å3": {"Ba": 41.9, "Cu": 38.8, "Ag": 45.1}}, "structure": {"cell": {"a": 12.781, "b": 4.658, "c": 15.551, "beta": 113.12}, "sites": [["Ba", "2e", 0.0189, 0.25, 0.391], ["Ba", "2e", 0.0581, 0.25, 0.9011], ["Ba", "2e", 0.4023, 0.25, 0.5921], ["Ba", "2e", 0.6544, 0.25, 0.9012], ["Ba", "2e", 0.665, 0.25, 0.1979], ["Ba", "2e", 0.7379, 0.25, 0.6759], ["Cu", "2e", 0.4097, 0.25, 0.2626], ["Ag", "2e", 0.1755, 0.25, 0.1522], ["Ag", "2e", 0.4317, 0.25, 0.9764], ["Ag", "2e", 0.804, 0.25, 0.4654]], "relaxed_in": "r²SCAN", "starting_structure": "a calculated one from the Alexandria database"}, "ground_state": {"method": "r²SCAN", "program": "our DFT code", "energy_above_hull_meV_per_atom": 56, "magnetic_order": "ferromagnetic", "kind_of_order_is_decided_in_this_method": false}, "notes_on_the_results": {"notes": ["The remaining notes are on the crystal's structure and ground state.", "The magnetic order is undecided, since a rougher run with opposed spins, which are slight within the atomic spheres, ended near or below parallel spins and wasn't followed up."]}, "run_times": {"this_property": ["Our DFT code, r²SCAN single point with Bader charges, with its SCF unconverged (20 atoms, 140 k-points, spin-polarised): 12 min on 16 vCPUs (Intel Xeon).", "Our DFT code, r²SCAN single point with Bader charges (20 atoms, 140 k-points, spin-polarised): 28 min on 32 vCPUs (Intel Xeon).", "Together these used 18 vCPU-hours."]}}